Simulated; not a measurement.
{"formula": "Ba4Bi2O", "space_group": "I4mm", "property": "surface energy and band edges", "of": {"face": "(1 0 1)", "terminations": ["Ba, with Bi at 0.93 Å beneath it as cut", "Ba, with O at 0.10 Å beneath it as cut"]}, "method": {"name": "r²SCAN+rVV10 on a slab", "program": "dft"}, "notes": ["Those differ slightly, which adds to the error of any difference between the runs, and can by itself fail a check.", "The cut breaks 11.7 Ba–Bi (3.66 to 3.80 Å) and 2.0 Ba–O (2.65 Å) bonds per nm², for the two new faces together.", "The slab's two sides differ, so its energy and stress are their means, and any pair of numbers is in the order of the terminations.", "The slab is bare and stoichiometric. A learned potential (PET-OMat) chose its cut.", "The values leave out spin–orbit coupling.", "The remaining notes are on the crystal's structure and ground state.", "The ground state's two gaps alone don't show whether spin–orbit coupling has inverted the bands.", "Without spin–orbit coupling, the gap in r²SCAN+rVV10 of a compound of Pb, Bi or Po can be far wider than the real one, as it is in PbTe and Bi₂Te₃.", "With spin–orbit coupling a gap in r²SCAN+rVV10 is usually too narrow, unless the bands are inverted, so it needn't be nearer the real one than the gap without."], "caution": "Some of these results are doubtful; see the notes after them.", "values": {"mean_surface_energy_J_per_m2": null, "ionisation_energy_eV": null, "electron_affinity_eV": null}, "structure": {"cell": {"a": 5.26, "c": 18.766}, "sites": [["Ba", "2a", 0, 0, 0], ["Ba", "2a", 0, 0, 0.3436], ["Ba", "4b", 0, 0.5, 0.1632], ["Bi", "2a", 0, 0, 0.5276], ["Bi", "2a", 0, 0, 0.8023], ["O", "2a", 0, 0, 0.144]], "relaxed_in": "r²SCAN+rVV10", "starting_structure": "a calculated one from the Materials Project", "slab": {"atoms": 28, "thickness_A": 20.3, "surface_cell": {"a": 5.26, "b": 10.09, "gamma": 105.1}}}, "ground_state": {"method": "r²SCAN+rVV10", "program": "dft", "energy_above_hull_meV_per_atom": 0, "magnetic_order": "none"}, "notes_on_the_results": {"notes": ["As cut, the slab has an electric field inside, from a polar cut or from charge that passes between its sides, and it wasn't relaxed. Another termination of this face needn't have one. Such a field tilts a slab's levels, and makes its energy depend on its thickness. So its figures are unreliable, and none is given as a value."], "on_the_method": {"known_error": "None applies, since it gives no value."}}, "run_times": {"this_property": ["The learned potential PET-OMat, first guess at the structure, which DFT may not use (7 atoms): 7 s on 4 vCPUs (Intel Xeon).", "The learned potential PET-OMat, screening and relaxations of candidate slabs, 5 runs (at most 128 atoms): from 43 s (1 face) to 2.2 min (13 faces) on 16 vCPUs (AMD EPYC), summing to 5.6 min.", "r²SCAN+rVV10 single point, 25 runs: from 11 s (14 atoms, 81 k-points) to 13 min (84 atoms, 30 k-points, cell with vacuum) on 16 vCPUs (AMD EPYC), summing to 50 min.", "r²SCAN+rVV10 single point, 6 runs: from 14 s (7 atoms, 144 k-points) to 54 s (7 atoms, 120 k-points) on 4 vCPUs, summing to 3.3 min.", "r²SCAN+rVV10 single point (21 atoms, 121 k-points, cell with vacuum): 75 s on 16 vCPUs (AMD EPYC).", "r²SCAN+rVV10 relaxation in a fixed cell, 7 runs (cell with vacuum): from 32 s (28 atoms, 9 k-points, 5 steps) to 2.7 min (42 atoms, 21 k-points, 7 steps) on 16 vCPUs (AMD EPYC), summing to 11 min.", "r²SCAN+rVV10 single point with band energies, 3 runs (cell with vacuum): from 1.8 min (42 atoms, 12 k-points, bands at 17 k-points) to 5.5 min (84 atoms, 6 k-points, bands at 12 k-points) on 16 vCPUs (AMD EPYC), summing to 12 min.", "r²SCAN+rVV10 single point with band energies, 2 runs (7 atoms, bands at 1 k-point): 12 s (64 k-points) and 15 s (75 k-points) on 4 vCPUs.", "HSE06 single point with band energies (7 atoms, 75 k-points, bands at 1 k-point): 18 s on 16 vCPUs (AMD EPYC).", "HSE06 single point, 2 runs (28 atoms, cell with vacuum): 16 min (6 k-points) and 39 min (8 k-points) on 16 vCPUs (AMD EPYC).", "HSE06 single point (56 atoms, 4 k-points, cell with vacuum): 43 min on 32 vCPUs (AMD EPYC).", "Together these used 59 vCPU-hours.", "These runs were for 7 cuts of its faces together."]}}